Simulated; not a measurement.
{"formula": "ScIn4Cl7", "space_group": "C2/m", "property": "effective masses", "method": {"name": "r²SCAN+rVV10 without spin–orbit coupling or phonons, as the bare bands' conductivity masses, averaged over each edge's carriers at 300 K", "program": "The DFT code and BoltzTraP2 26.3.1", "known_error": "In our tests against HSE06 with spin–orbit coupling, r²SCAN's mean masses were 8% off for the electrons of 12 semiconductors and 13% off for the holes of nine, which were mostly too light."}, "notes": ["A carrier's mass is the harmonic mean over directions.", "The distance to the next band is the least at one k-point, among the states within 0.1 eV of the edge.", "Values are capped at 50 mₑ. A heavier mass is only rough, and the interpolation's noise can make it far too light.", "Coordinates of k are in the reciprocal axes of the conventional cell.", "The remaining notes are on the crystal's structure and ground state.", "The gap of a halide in r²SCAN+rVV10 is typically 25 to 35% too narrow, by our tests."], "structure": {"cell": {"a": 19.827, "b": 5.031, "c": 7.133, "beta": 105.82}, "sites": [["Sc", "2a", 0, 0, 0], ["In", "4i", 0.3075, 0, 0.7732], ["In", "4i", 0.4195, 0, 0.3696], ["Cl", "2b", 0, 0.5, 0], ["Cl", "4i", 0.0761, 0, 0.3369], ["Cl", "4i", 0.1083, 0, 0.8878], ["Cl", "4i", 0.2769, 0, 0.3449]], "relaxed_in": "r²SCAN+rVV10", "starting_structure": "a calculated one from the Alexandria database"}, "values": {"electron_mass_mₑ": 2.9, "electron_masses_by_direction_mₑ": {"along b": 1.1, "along c": 14, "normal to the bc plane": "over 50"}, "electron_density_of_states_mass_mₑ": 6.3, "effective_density_of_conduction_states_at_300_K_per_cm3": 3.9e+20, "conduction_bottom_at": "Γ", "distance_to_the_next_conduction_band_eV": 0.0, "hole_mass_mₑ": 2.3, "hole_masses_by_direction_mₑ": {"along b": 1.1, "at 17° from [101]": 3.2, "at 22° from c": 26}, "hole_density_of_states_mass_mₑ": 7.1, "effective_density_of_valence_states_at_300_K_per_cm3": 4.7e+20, "valence_top_at": "near k = (0.34, 0.45, −0.24)", "distance_to_the_next_valence_band_eV": 0.68}, "ground_state": {"method": "r²SCAN+rVV10", "program": "dft", "energy_above_hull_meV_per_atom": 32, "magnetic_order": "none"}, "notes_on_the_results": {"notes": ["The conduction band comes within 0.02 eV of its bottom at the zone-boundary point k = (1, 0, 0) too.", "Electrons, whose edge lies at Γ: 1.06 mₑ along b, 13.5 along c and 210 normal to the bc plane, with a harmonic mean of 2.93. Their band comes within 0.02 eV of that edge at the zone-boundary point k = (1, 0, 0), where the gap counts as direct. Their density-of-states mass, with all bands and valleys, is 6.27 mₑ. At the edge's own wavevector, the next band lies 0.06 eV higher. Among the states within 0.1 eV of the edge, that vertical distance falls to zero.", "The valence band comes within 0.02 eV of its top at the zone-boundary point k = (1, 0, 0) too."]}, "run_times": {"this_property": ["r²SCAN+rVV10 single point with band energies, 5 runs (12 atoms, 36 k-points): from 5 s (bands at 57 k-points) to 15 s (bands at 320 k-points) on 16 vCPUs, summing to 56 s.", "r²SCAN+rVV10 single point with band energies (12 atoms, 36 k-points, bands at 1 k-point): 5 s on 4 vCPUs (AMD EPYC).", "BoltzTraP2, band interpolation and Boltzmann transport (12 atoms, 4 bands, 559 irreducible k-points): 10 s on 4 vCPUs (Intel Xeon).", "Together these used 16 vCPU-minutes."]}}